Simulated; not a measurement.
{"formula": "Cu3SbS3", "space_group": "P2_12_12_1", "property": "band gap", "method": {"name": "HSE06, without phonons or spin–orbit coupling, but for the values that name the coupling", "program": "dft", "known_error": "In our tests on 80 compounds of Cu or Ag, HSE06 missed the measured gap by 0.35 eV on average, and was usually too narrow."}, "notes": ["HSE06's band edges were sought on its k-mesh, at points where the ground state's bands lie at or near their edges, and where its own levels pointed to a narrower gap. So a place that symmetry doesn't fix is usually taken from those bands, and is only rough.", "The change that spin–orbit coupling makes to the gap is from HSE06 made self-consistent with it.", "Coordinates of k are in the reciprocal axes of the conventional cell."], "values": {"band_gap_eV": 1.99, "gap_type": "indirect", "valence_top_at": "near k = (0, 0.1, 0)", "conduction_bottom_at": "zone-boundary point k = (0.5, 0, 0.5)", "least_direct_gap_eV": 2.19, "least_direct_gap_at": "near k = (0, 0.1, 0)", "band_gap_with_spin_orbit_eV": 1.94, "least_direct_gap_with_spin_orbit_eV": 2.09}, "measured": ["Measured on Cu3SbS3 (I-43m): band gap 1.0 eV (approximate).", "Measured on Cu3SbS3 (phase not stated): band gap 1.83 eV (approximate value)."], "structure": {"cell": {"a": 6.503, "b": 8.031, "c": 10.268}, "sites": [["Cu", "4a", 0.0141, 0.0757, 0.0368], ["Cu", "4a", 0.0578, 0.6692, 0.0935], ["Cu", "4a", 0.1315, 0.8685, 0.4141], ["Sb", "4a", 0.1142, 0.7267, 0.7636], ["S", "4a", 0.1, 0.3164, 0.9263], ["S", "4a", 0.0988, 0.3379, 0.5553], ["S", "4a", 0.123, 0.0498, 0.2472]], "relaxed_in": "r²SCAN", "starting_structure": "a calculated one from the Materials Project"}, "ground_state": {"method": "r²SCAN", "program": "dft", "energy_above_hull_meV_per_atom": 39, "band_gap_eV": 1.22, "band_gap_with_spin_orbit_eV": 1.17, "magnetic_order": "none"}, "run_times": {"this_property": ["HSE06 single point with band energies (28 atoms, 36 k-points, bands at 8 k-points): 2.2 min on 32 vCPUs (Intel Xeon).", "HSE06 single point with band energies (28 atoms, 8 k-points, bands at 3 k-points): 2.4 min on 16 vCPUs (Intel Xeon).", "HSE06+SOC single point with band energies (28 atoms, 8 k-points, bands at 3 k-points): 25 min on 8 vCPUs (AMD EPYC).", "Together these used 5.1 vCPU-hours."]}}